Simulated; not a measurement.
{"material": "Pnma YF₃(101) on Fm-3m NiSi₂(111)", "what": "A dielectric film's permittivity, and the inverse capacitance of its ideal interface, calculated in r²SCAN+rVV10", "check_against_measurements": "The interface capacitance from this method failed its check against measurements, so it is only an ideal, abrupt interface's and shouldn't be taken for a real device's. On six measured capacitors it did worse than guessing, being about 60 m²/F too low for two of amorphous Al₂O₃, for which sapphire stood in, and from 7 too low to 9 too high for the others. The permittivities were far better than guessing, but also missed the bars that were set beforehand: the static one through a few crystals with soft modes, and the electronic one narrowly.", "cell": {"method": "Both lattices are from r²SCAN+rVV10 in VASP, and the electrode is strained to fit the film. This is the pair's smallest fit, whose faces needn't be those that would grow. The learned potential PET-MAD, with D3's dispersion, relaxed 32 placings and chose the endings and how the two lie. r²SCAN+rVV10 in our DFT code then relaxed the stack to 0.01 eV/Å, within any symmetry that it nearly had, and with the electrode's last 3 Å held where that potential left it. The DFT runs have no spin. It wasn't searched for unstable modes, and nothing tests whether the two would react.", "film": {"bulk_lattice_lengths_A": [6.37, 6.835, 4.34], "atoms": 96, "thickness_between_outer_atoms_A": 22.2, "plane_at_the_interface_before_relaxing": "1 F"}, "electrode": {"bulk_lattice_lengths_A": [5.375, 5.375, 5.375], "atoms": 48, "thickness_between_outer_atoms_A": 10.6, "plane_at_the_interface_before_relaxing": "4 Si", "strain_in_the_plane": "+3.8% and +1.4%"}, "shortest_distance_across": "1.70 Å, from the electrode's Si to the film's F"}, "definitions": "The permittivity is along the film's normal. For a film of thickness t, 1/C per area is t/(ε ε₀) plus this one interface's inverse capacitance, and a capacitor's other interface adds its own. t counts from where the film would begin if all its atoms had the density of its middle, and each Å by which that plane is moved into the film adds 11.29/ε m²/F. A negative value only means that the film acts thinner than t. The added oxide thickness is the same quantity in Å of SiO₂. The electrode's imperfect screening is included. A small part of that, the Fermi level's rise within its bands, was worked out from its levels outside the program. Here t counts from 1.95 Å above the electrode's highest atom. Our DFT code's own output counts t from the input's dielectric_boundary, midway between the two sides, and lacks that small part, so it prints another value.", "with_relaxed_ions": {"method": "r²SCAN+rVV10, on 4×4 k-points with 0.15 eV of Gaussian smearing. A charged sheet over the film draws in 3×10¹² electrons per cm², and the values come from a straight line through the potential's change in the film. The ions relax in its field, at 0 K, with the film free along its normal and in shear but clamped in its plane. Constant forces cancel those that the first relaxation left.", "program": "Our DFT code (PAW, 500 eV)", "known_error": "The permittivity was a median of 4% from measurements at room temperature, on 39 crystals, but four of the five measured above 30 came out 18 to 110% too high. The inverse capacitance failed its check, and in trials on about 40 stacks a thicker film, a tighter relaxation or an electrode's finer k-mesh moved it by up to 0.8 m²/F, but for one that then fell into another structure.", "warnings": ["Some of these results are doubtful; see the notes after them."], "errors_from_the_lines_bend_and_any_leak_alone": {"permittivity": 0.3, "inverse_capacitance_m2_per_F": 0.3}, "static_permittivity": 12.1, "inverse_interface_capacitance_m2_per_F": 3.4, "added_oxide_thickness_A": 1.2, "notes_on_the_results": {"warnings": ["The gate stack's results may be inaccurate because the permittivity varies by 2.8% near the middle of the film. Use a thicker film of one material."]}}, "with_frozen_ions": {"method": "r²SCAN+rVV10, on 4×4 k-points with 0.15 eV of Gaussian smearing. A charged sheet over the film draws in 3×10¹² electrons per cm², and the values come from a straight line through the potential's change in the film. The ions are frozen.", "program": "Our DFT code (PAW, 500 eV)", "known_error": "The permittivity was 5% too high on average, against 36 measured crystals. This inverse capacitance wasn't compared with measurements. A k-mesh twice as fine moved it by up to 0.3 m²/F on ten electrodes. VASP repeated it within 0.5 on five of the six stacks that had a value in both codes.", "errors_from_the_lines_bend_and_any_leak_alone": {"permittivity": 0.001, "inverse_capacitance_m2_per_F": 0.02}, "electronic_permittivity": 2.56, "inverse_interface_capacitance_m2_per_F": 5.3, "added_oxide_thickness_A": 1.8}, "bulk_crystal": {"method": "The dielectric response of the film's bulk crystal in r²SCAN+rVV10, along the film's normal, at 0 K and in a fixed cell", "program": "our DFT code", "known_error": "Against measurements, the electronic value was 5% too high on average (41 crystals). The static one was a median of 5% off (43), but up to 60% too high where a mode is soft, and over three times too high in rutile.", "pressure_at_this_lattice_GPa": 0.1, "static_permittivity": 11.8, "electronic_permittivity": 2.56}, "structure": {"about": "As relaxed above. The first 96 atoms are the film's.", "cell_in_the_plane_A": [[6.835, 0.0], [0.0, 7.708]], "symbols": "F F F F Y Y F F F F Y Y F F F F F F F F Y Y F F F F Y Y F F F F F F F F Y Y F F F F Y Y F F F F F F F F Y Y F F F F Y Y F F F F F F F F Y Y F F F F Y Y F F F F F F F F Y Y F F F F Y Y F F F F Si Ni Si Si Ni Si Si Ni Si Si Ni Si Si Ni Si Si Ni Si Si Ni Si Si Ni Si Si Ni Si Si Ni Si Si Ni Si Si Ni Si Si Ni Si Si Ni Si Si Ni Si Si Ni Si", "positions_A": "1.80 5.82 40.20; 1.80 2.06 39.65; 3.87 0.34 39.46; 6.56 0.34 39.46; 1.80 4.08 38.90; 1.80 7.66 38.79; 3.98 3.43 38.66; 6.46 3.43 38.66; 3.18 5.77 38.11; 0.41 5.77 38.11; 5.22 1.42 38.13; 5.22 5.01 37.49; 3.07 1.26 37.28; 0.53 1.26 37.28; 5.22 7.23 36.90; 1.80 3.71 36.72; 5.22 2.98 36.34; 1.80 7.03 36.00; 3.95 5.33 35.66; 6.48 5.33 35.66; 1.80 1.48 35.41; 1.80 5.08 34.88; 3.95 0.90 34.86; 6.48 0.90 34.86; 3.08 3.21 34.55; 0.52 3.21 34.55; 5.22 6.77 34.42; 5.22 2.60 34.01; 3.09 6.51 33.63; 0.51 6.51 33.63; 5.22 4.79 33.27; 1.80 1.16 33.12; 5.22 0.52 32.65; 1.80 4.59 32.51; 3.94 2.88 32.13; 6.49 2.88 32.13; 1.80 6.79 31.77; 1.80 2.62 31.35; 3.94 6.16 31.25; 6.49 6.16 31.25; 3.08 0.78 30.92; 0.52 0.78 30.92; 5.21 4.30 30.85; 5.21 0.14 30.39; 3.07 4.04 30.08; 0.52 4.04 30.08; 5.21 2.33 29.69; 1.80 6.42 29.52; 5.21 5.76 29.06; 1.80 2.14 28.90; 3.94 0.43 28.52; 6.49 0.43 28.52; 1.80 4.34 28.20; 1.80 0.17 27.74; 3.94 3.70 27.68; 6.49 3.70 27.68; 3.08 6.03 27.32; 0.52 6.03 27.32; 5.21 1.85 27.27; 5.21 5.40 26.80; 3.07 1.59 26.47; 0.52 1.59 26.47; 5.21 7.59 26.10; 1.80 3.99 25.95; 5.21 3.32 25.50; 1.80 7.39 25.28; 3.93 5.69 24.92; 6.49 5.69 24.91; 1.80 1.86 24.58; 1.80 5.42 24.13; 3.93 1.23 24.07; 6.50 1.23 24.07; 3.07 3.57 23.78; 0.53 3.57 23.79; 5.21 7.10 23.66; 5.21 2.94 23.26; 3.09 6.84 22.83; 0.50 6.83 22.82; 5.21 5.14 22.48; 1.80 1.44 22.29; 5.21 0.76 21.86; 1.80 4.96 21.74; 3.92 3.13 21.46; 6.51 3.13 21.47; 1.80 7.16 20.99; 1.80 3.02 20.51; 3.90 6.51 20.27; 6.52 6.52 20.26; 3.04 1.11 19.95; 0.56 1.10 19.97; 5.21 4.54 20.15; 5.21 0.57 19.60; 3.15 4.22 19.37; 0.45 4.25 19.39; 5.25 2.62 19.15; 5.18 5.29 18.04; 6.10 6.73 6.00; 3.83 6.73 6.73; 4.99 0.95 7.40; 3.84 6.73 9.01; 4.99 0.95 9.74; 6.15 6.74 10.49; 5.00 0.96 12.07; 6.16 6.74 12.81; 3.89 6.74 13.49; 6.19 6.76 15.17; 3.89 6.74 15.73; 5.05 0.91 16.56; 6.10 2.88 6.00; 3.83 2.88 6.73; 4.99 4.81 7.40; 3.84 2.88 9.01; 5.00 4.80 9.75; 6.15 2.87 10.49; 5.01 4.80 12.08; 6.15 2.87 12.83; 3.89 2.89 13.55; 6.19 2.83 15.22; 3.92 2.90 15.81; 5.08 4.84 16.40; 2.68 0.95 6.00; 0.42 0.95 6.73; 1.57 2.88 7.40; 0.42 0.95 9.00; 1.57 2.88 9.75; 2.73 0.96 10.49; 1.58 2.88 12.07; 2.74 0.96 12.80; 0.49 0.96 13.56; 2.76 0.96 15.18; 0.52 0.94 15.84; 1.66 2.89 16.55; 2.68 4.81 6.00; 0.42 4.81 6.73; 1.57 6.73 7.40; 0.43 4.81 9.01; 1.58 6.73 9.75; 2.73 4.80 10.48; 1.59 6.74 12.07; 2.74 4.81 12.79; 0.48 4.81 13.51; 2.74 4.80 15.17; 0.50 4.79 15.76; 1.66 6.70 16.56"}, "run_times": ["structure search with the learned potential PET-MAD and D3 (144 atoms): 218 s on 16 vCPUs (AMD EPYC).", "r²SCAN+rVV10 relaxation of the stack in our DFT code (144 atoms): 539 s on 32 vCPUs (AMD EPYC).", "r²SCAN+rVV10 gating of the stack with frozen ions in our DFT code (144 atoms): 508 s on 32 vCPUs (AMD EPYC).", "r²SCAN+rVV10 gating of the stack with relaxed ions in our DFT code (144 atoms): 1,915 s on 60 vCPUs (AMD EPYC).", "r²SCAN+rVV10 dielectric response of the bulk crystal in our DFT code (16 atoms): 50 s on 16 vCPUs (AMD EPYC)."]}